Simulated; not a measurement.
{"formula": "Sc2Co3Ga", "space_group": "R-3m", "property": "relaxed structure and formation energy", "method": {"name": "r²SCAN", "program": "dft", "known_error": "On magnetic metals in our tests, it missed measured formation enthalpies by 0.08 eV per atom and volumes by 2% on average. Its competing phases and elements may have used any of our builds. Put on one zero, their energies agreed within 0.13 meV per atom in nine of ten, but about one magnetic run in fifty ended in another state."}, "notes": ["A learned potential took the relaxation's first steps, and DFT finished it. No distortion of lower symmetry was looked for, except any that an order of spins or orbitals brings, so the crystal may be unstable against one.", "The hull is built from a list of measured and predicted phases of these elements, in the same method. Most of those were relaxed by a learned potential and then loosely by DFT, which in a few left the potential's cell as it was.", "In our tests the cohesive energies of 22 transition metals missed by 0.4 eV per atom on average, and a compound carries its elements' errors in proportion.", "The states at the Fermi level are averaged over about 0.1 eV.", "The formation energy is relative to hcp Sc (ferromagnetic in r²SCAN, unlike the real metal; the moments lower that metal by about 40 meV per Sc atom), ferromagnetic fcc Co (lower in r²SCAN than its usual form) and α-Ga.", "r²SCAN puts the magnetic metals Cr, Fe and Co too low in energy beside many of their compounds, so one that has been made can seem unstable, most of all where that element is among its competing phases. In our tests, the formation energies of CoSb, Co₂P, Zr₂Co, HfCo₂, FeGe, FeSi and Cr₃Si lay about 0.1 to 0.2 eV per atom above measured ones, but those of Pt's alloys with Cr or Fe (CrPt₃, FePt, FePt₃ and Fe₃Pt) lay about as far below.", "r²SCAN can give a metal moments that are too large, or that the real one lacks, and can choose the wrong order."], "caution": "Some of these results are doubtful; see the notes after them.", "structure": {"cell": {"a": 4.917, "c": 12.524}, "sites": [["Sc", "6c", 0, 0, 0.3822], ["Co", "9d", 0.5, 0, 0.5], ["Ga", "3a", 0, 0, 0]], "relaxed_in": "r²SCAN", "before_relaxation": {"source": "a calculated one from the Alexandria database", "space_group": "R-3m", "cell": {"a": 5.033, "c": 11.707}, "sites": [["Sc", "6c", 0, 0, 0.3758], ["Co", "9d", 0.5, 0, 0.5], ["Ga", "3a", 0, 0, 0]]}}, "values": {"formation_energy_eV_per_atom": -0.394, "energy_above_hull_meV_per_atom": 22, "cohesive_energy_eV_per_atom": 4.57, "band_gap_eV": 0.0, "states_at_fermi_level_per_eV_per_atom": 0.69, "unenhanced_sommerfeld_coefficient_mJ_per_K2_per_mol_of_atoms": 1.63, "density_g_per_cm3": 6.39, "volume_Å3_per_atom": 14.57, "magnetic_order": "ferromagnetic", "kind_of_order_is_decided_in_this_method": false, "net_moment_μB_per_formula_unit": 3.74, "dimensions_of_bonding": 3, "is_polar": false, "nearest_neighbours_Å": {"Co–Co": 2.46, "Co–Ga": 2.52, "Sc–Co": 2.87}, "neighbours": {"Sc": "9 Co (6 at 2.87 and 3 at 3.05 Å), 3 Ga at 2.90 Å and 4 Sc (1 at 2.95 and 3 at 3.09 Å)", "Co": "4 Co at 2.46 Å, 2 Ga at 2.52 Å and 6 Sc (4 at 2.87 and 2 at 3.05 Å) [icosahedron]", "Ga": "6 Co at 2.52 Å and 6 Sc at 2.90 Å [icosahedron]"}, "lowest_mixture_of_other_formulas": [{"formula": "ScCo2", "space_group": "Fd-3m", "share_of_atoms": 0.7, "formation_energy_eV_per_atom": -0.275, "structure_is_from": "the Materials Project"}, {"formula": "Sc3CoGa5", "space_group": "P-62m", "share_of_atoms": 0.3, "formation_energy_eV_per_atom": -0.651, "structure_is_by_analogy": true}], "energy_above_that_mixture_meV_per_atom": -6}, "notes_on_the_results": {"notes": ["The crystal lies 22 meV per atom above another structure of this formula, one from OQMD in space group P6_3/mmc. That structure has a formation energy of −0.416 eV per atom and 14.5 Å³ per atom, and is listed with 12 atoms in its primitive cell. On its own mesh of k-points, that structure's gap is zero in r²SCAN.", "The magnetic order is undecided, since the lowest states are too close to rank with confidence."]}, "run_times": {"relaxation_and_ground_state": ["The learned potential PET-OMat, first guess at the structure, which DFT may not use (6 atoms): 6 s on 4 vCPUs (AMD EPYC).", "r²SCAN single point, 9 runs: from 6 s (6 atoms, 7×7×7 k-mesh, light settings) to 39 s (6 atoms, 1,024 k-points, spin-polarised) on 4 vCPUs (Intel Xeon), summing to 2.3 min.", "r²SCAN single point, 7 runs (12 atoms, spin-polarised): from 7 s (216 k-points, light settings) to 36 s (500 k-points) on 16 vCPUs, summing to 1.7 min.", "r²SCAN relaxation, 5 runs (spin-polarised): from 7 s (6 atoms, 432 k-points, 4 steps) to 39 s (12 atoms, 500 k-points, 7 steps) on 16 vCPUs, summing to 89 s.", "r²SCAN single point with band energies (6 atoms, 1,024 k-points, bands at 278 k-points, spin-polarised): 15 s on 16 vCPUs (Intel Xeon).", "Together these used 65 vCPU-minutes."]}}